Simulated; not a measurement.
{"formula": "Ba3Ni2P4", "space_group": "C2/m", "property": "plasma frequency and Fermi velocity", "method": {"name": "r²SCAN", "program": "The DFT code and BoltzTraP2 26.3.1", "known_error": "In our tests on 28 metals, its plasma frequencies missed the measured ones by 13% in the median and were mostly too high, most of all in the magnets Fe and FeSn, at 1.7 and 2.6 times the measured."}, "notes": ["BoltzTraP2 interpolated the bands from 783 irreducible k-points. The sums over the Fermi surface are at 300 K, without spin–orbit coupling. The plasma frequency is Drude's, unscreened. All electrons are taken to have one mean free path λ, which isn't calculated. Correlations that make electrons heavier are left out."], "structure": {"cell": {"a": 16.455, "b": 4.126, "c": 7.036, "beta": 115.52}, "sites": [["Ba", "2a", 0, 0, 0], ["Ba", "4i", 0.1492, 0, 0.5754], ["Ni", "4i", 0.3325, 0, 0.0452], ["P", "4i", 0.2061, 0, 0.1051], ["P", "4i", 0.4753, 0, 0.3259]], "relaxed_in": "r²SCAN", "starting_structure": "a calculated one from the Alexandria database"}, "values": {"plasma_frequency_eV": 3.21, "rms_fermi_velocity_1e5_m_per_s": 4.76, "resistivity_times_mean_free_path_1e-16_ohm_m2": 23.4, "lowest_plasma_frequency_eV": 1.29, "highest_plasma_frequency_eV": 4.22, "resistivity_times_mean_free_path_along_best_axis_1e-16_ohm_m2": 13.6, "resistivity_times_mean_free_path_along_worst_axis_1e-16_ohm_m2": 130}, "ground_state": {"method": "r²SCAN", "program": "dft", "energy_above_hull_meV_per_atom": 108, "magnetic_order": "none"}, "notes_on_the_results": {"notes": ["The plasma frequency is 4.22 eV along b, 3.39 at 23° from the normal to the bc plane and 1.29 at 23° from c, with a root mean square of 3.21. On their own k-mesh, these sums have 0.42 states per eV and atom at the Fermi level.", "The resistivity times λ is 13.6 × 10⁻¹⁶ Ω m² along b, 21.1 at 22° from the normal to the bc plane and 130 at 22° from c, with a harmonic mean of 23.4."]}, "run_times": {"this_property": ["r²SCAN single point with band energies, 5 runs (9 atoms, 240 k-points): from 6 s (bands at 112 k-points) to 19 s (bands at 783 k-points) on 16 vCPUs, summing to 56 s.", "BoltzTraP2, band interpolation and Boltzmann transport, 3 runs (9 atoms, 5 bands): from 3 s (112 irreducible k-points) to 6 s (783 irreducible k-points) on 4 vCPUs (AMD EPYC), summing to 13 s.", "Together these used 16 vCPU-minutes."]}}